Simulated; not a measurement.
{"material": "amorphous Al₀.₆Y₀.₄O₁.₅ on 3C-SiC", "family": "amorphous insulators on silicon, germanium and other cubic channels", "design": {"channel": "3C-SiC", "host": "Al", "guest": "Y", "share": 0.4, "nitrogen": 0}, "what": "one periodic stack of amorphous Al₀.₆Y₀.₄O₁.₅ and 3C-SiC(001), with two interfaces", "formula": "Al22Y14C60O74Si70", "method": "A stack is periodic, with two abrupt interfaces on 3C-SiC(001), and has no native oxide, interlayer, hydrogen or fixed charge. Both of the channel's faces end in Si. The insulator has just enough extra anions to take the electrons of the faces' cut bonds. The insulator was melted and quenched between the faces by the learned potential PET-MAD, with every mass set to 25 u, under restraints that keep the channel whole, its back bonds free of anions, the anions apart and the film unpolarised. Then r²SCAN relaxed it for up to about eight steps at one k-point, with the channel's inner planes held, and lined up the two sides by the potentials at their atoms. The insulator's edges are medians over 6 cells of the glass alone, which PET-MAD quenched and r²SCAN relaxed. They are from PBE0 with 1/ε∞ of exact exchange, in one snapshot of PET-MAD's zero-point and 300 K vibrations. The channel's edges are HSE06's at r²SCAN's lattice, with the valence edge raised as spin–orbit coupling raises r²SCAN's. The code is our DFT code, but for the channel's lattice and spin–orbit shift and the glass's ε∞, which are VASP's.", "check_against_measurements": {"summary": "This method failed its check, against internal photoemission from one group on 12 channels and photoemission from seven groups on silicon. Between channels, a change in the insulator's conduction edge over the channel's valence edge was 0.68 eV off (root mean square), where 0.5 was allowed and predicting no change gives 0.70. A change of insulator was 0.69 eV off for electrons, against 0.64, and 0.87 for holes, against 0.92. Without silica, both were about twice as far off as predicting no change. Against internal photoemission, the conduction edges of insulators other than silica lay 0.5 eV too low on silicon, on average, and 0.5 eV too high on germanium. Barriers for holes were 0.7 eV too high on average, and Al₂O₃'s and HfO₂'s on silicon 0.9 to 2.3 eV too high. Nine of the alloy channels weren't compared, SiGe among them. The channel's gap, which the barrier for electrons subtracts, is unchecked, as are the density, the permittivity and the bonds.", "properties": {}}, "caveats": ["The potential feels no long-range field, and it sets where the ions near the interface end up, and so the interface's dipole. Melting eight pairs again in r²SCAN moved their mean barriers by up to 0.7 eV, and the standard errors leave that out.", "A stack has a gap if r²SCAN gives it over 0.3 eV at its one k-point. The others are averaged in, and the mean is unsound if they are the majority.", "By our own rule, a cell is partly crystallised if its cations' strongest Bragg peak is over half a perfect crystal's. Glassy ones have 0.15 to 0.4 of it, and some lie between.", "The hybrid's gaps of these glasses can miss those of real films by about 2 eV either way. Silica's is 9.9 eV against a measured 8.9 (Afanas'ev and Stesmans, 2000)."], "this_stack": {"electron_barrier_ev": 3.523, "hole_barrier_ev": 0.892, "r2scan_gap_at_one_k_point_ev": 2.074}, "mean_of_all_stacks": {"electron_barrier_ev": 2.871, "hole_barrier_ev": 1.544, "percent_with_a_gap": 100.0}, "partly_crystallised": false, "strongest_bragg_peak_of_the_cations": 0.276, "mean_atom_of_the_channel_faces": {"bonds_to_insulator_anions": 2.0, "bonds_to_insulator_cations": 0.05, "bonds_along_the_face": 0.0, "share_with_under_four_bonds": 0.0}, "largest_force_left_ev_angstrom": 0.072, "quench_ps": 14.1, "structure_from_learned_potential": {"lattice_angstrom": [[8.708, 4.354, 0.0], [-4.354, 8.708, 0.0], [0.0, 0.0, 30.669]], "sites_fractional": [["Si", 0.9716, 0.0021, 0.4271], ["Si", 0.3269, 0.1078, 0.4318], ["Si", 0.1763, 0.3844, 0.4299], ["Si", 0.5044, 0.5136, 0.4253], ["Si", 0.4075, 0.8043, 0.4213], ["Si", 0.6876, 0.9, 0.4204], ["Si", 0.6095, 0.2057, 0.4212], ["Si", 0.888, 0.2984, 0.4221], ["Si", 0.7928, 0.6102, 0.4299], ["Si", 0.1275, 0.7025, 0.4301], ["C", 0.2478, 0.245, 0.3937], ["C", 0.354, 0.9584, 0.3911], ["C", 0.4536, 0.6538, 0.3874], ["C", 0.5445, 0.3556, 0.3906], ["C", 0.6485, 0.0521, 0.3871], ["C", 0.7491, 0.7503, 0.3897], ["C", 0.8509, 0.4589, 0.3917], ["C", 0.9438, 0.148, 0.3886], ["C", 0.0478, 0.8499, 0.3959], ["C", 0.1551, 0.5473, 0.3938], ["Si", 0.1003, 0.197, 0.3554], ["Si", 0.1998, 0.9035, 0.3567], ["Si", 0.3005, 0.5981, 0.3549], ["Si", 0.3957, 0.3003, 0.3556], ["Si", 0.4982, 0.002, 0.3532], ["Si", 0.6019, 0.7, 0.3529], ["Si", 0.6993, 0.4048, 0.355], ["Si", 0.7989, 0.0991, 0.3526], ["Si", 0.9019, 0.7992, 0.3556], ["Si", 0.0023, 0.5023, 0.356], ["C", 0.15, 0.05, 0.3194], ["C", 0.45, 0.15, 0.3194], ["C", 0.35, 0.45, 0.3194], ["C", 0.65, 0.55, 0.3194], ["C", 0.55, 0.85, 0.3194], ["C", 0.85, 0.95, 0.3194], ["C", 0.75, 0.25, 0.3194], ["C", 0.05, 0.35, 0.3194], ["C", 0.95, 0.65, 0.3194], ["C", 0.25, 0.75, 0.3194], ["Si", 0.0, 0.0, 0.2839], ["Si", 0.3, 0.1, 0.2839], ["Si", 0.2, 0.4, 0.2839], ["Si", 0.5, 0.5, 0.2839], ["Si", 0.4, 0.8, 0.2839], ["Si", 0.7, 0.9, 0.2839], ["Si", 0.6, 0.2, 0.2839], ["Si", 0.9, 0.3, 0.2839], ["Si", 0.8, 0.6, 0.2839], ["Si", 0.1, 0.7, 0.2839], ["C", 0.25, 0.25, 0.2484], ["C", 0.35, 0.95, 0.2484], ["C", 0.45, 0.65, 0.2484], ["C", 0.55, 0.35, 0.2484], ["C", 0.65, 0.05, 0.2484], ["C", 0.75, 0.75, 0.2484], ["C", 0.85, 0.45, 0.2484], ["C", 0.95, 0.15, 0.2484], ["C", 0.05, 0.85, 0.2484], ["C", 0.15, 0.55, 0.2484], ["Si", 0.1, 0.2, 0.213], ["Si", 0.2, 0.9, 0.213], ["Si", 0.3, 0.6, 0.213], ["Si", 0.4, 0.3, 0.213], ["Si", 0.5, 1.0, 0.213], ["Si", 0.6, 0.7, 0.213], ["Si", 0.7, 0.4, 0.213], ["Si", 0.8, 0.1, 0.213], ["Si", 0.9, 0.8, 0.213], ["Si", 1.0, 0.5, 0.213], ["C", 0.15, 0.05, 0.1775], ["C", 0.45, 0.15, 0.1775], ["C", 0.35, 0.45, 0.1775], ["C", 0.65, 0.55, 0.1775], ["C", 0.55, 0.85, 0.1775], ["C", 0.85, 0.95, 0.1775], ["C", 0.75, 0.25, 0.1775], ["C", 0.05, 0.35, 0.1775], ["C", 0.95, 0.65, 0.1775], ["C", 0.25, 0.75, 0.1775], ["Si", 0.0, 0.0, 0.142], ["Si", 0.3, 0.1, 0.142], ["Si", 0.2, 0.4, 0.142], ["Si", 0.5, 0.5, 0.142], ["Si", 0.4, 0.8, 0.142], ["Si", 0.7, 0.9, 0.142], ["Si", 0.6, 0.2, 0.142], ["Si", 0.9, 0.3, 0.142], ["Si", 0.8, 0.6, 0.142], ["Si", 0.1, 0.7, 0.142], ["C", 0.25, 0.25, 0.1065], ["C", 0.35, 0.95, 0.1065], ["C", 0.45, 0.65, 0.1065], ["C", 0.55, 0.35, 0.1065], ["C", 0.65, 0.05, 0.1065], ["C", 0.75, 0.75, 0.1065], ["C", 0.85, 0.45, 0.1065], ["C", 0.95, 0.15, 0.1065], ["C", 0.05, 0.85, 0.1065], ["C", 0.15, 0.55, 0.1065], ["Si", 0.0992, 0.201, 0.073], ["Si", 0.1987, 0.9015, 0.072], ["Si", 0.3029, 0.603, 0.0704], ["Si", 0.3998, 0.3065, 0.0719], ["Si", 0.4969, 0.0001, 0.0711], ["Si", 0.6, 0.6985, 0.0682], ["Si", 0.7024, 0.3989, 0.0718], ["Si", 0.7997, 0.0942, 0.0715], ["Si", 0.8966, 0.795, 0.0694], ["Si", 0.0011, 0.4984, 0.0717], ["C", 0.1447, 0.0528, 0.0375], ["C", 0.4469, 0.1553, 0.038], ["C", 0.3563, 0.457, 0.0333], ["C", 0.6593, 0.5449, 0.0334], ["C", 0.5386, 0.8515, 0.0308], ["C", 0.8421, 0.9412, 0.0315], ["C", 0.7527, 0.2448, 0.0381], ["C", 0.0534, 0.3476, 0.037], ["C", 0.9518, 0.6446, 0.0339], ["C", 0.2483, 0.754, 0.0356], ["Si", 0.9994, 0.9962, 0.0017], ["Si", 0.2909, 0.1239, 0.0054], ["Si", 0.1996, 0.4068, 0.0019], ["Si", 0.5167, 0.4866, 0.9965], ["Si", 0.3744, 0.824, 0.9957], ["Si", 0.6774, 0.9193, 0.9945], ["Si", 0.5992, 0.2044, 0.005], ["Si", 0.9069, 0.2807, 0.004], ["Si", 0.8191, 0.5646, 0.9968], ["Si", 0.1032, 0.6962, 0.0011], ["O", 0.4295, 0.527, 0.7606], ["O", 0.7074, 0.4072, 0.5763], ["Al", 0.0732, 0.5945, 0.7218], ["Al", 0.7185, 0.2123, 0.5591], ["O", 0.2937, 0.1387, 0.6636], ["Al", 0.4988, 0.3616, 0.771], ["O", 0.1476, 0.5497, 0.9762], ["Y", 0.7525, 0.3248, 0.6554], ["O", 0.1365, 0.7257, 0.5578], ["O", 0.1844, 0.473, 0.8053], ["O", 0.2803, 0.5686, 0.6274], ["Y", 0.0698, 0.5209, 0.6127], ["O", 0.9725, 0.3337, 0.6376], ["O", 0.1504, 0.4087, 0.5563], ["O", 0.687, 0.0143, 0.5329], ["O", 0.1213, 0.1976, 0.8494], ["O", 0.2705, 0.0739, 0.4794], ["O", 0.9034, 0.6031, 0.5632], ["O", 0.3355, 0.9893, 0.8913], ["Al", 0.0962, 0.0221, 0.7643], ["O", 0.0663, 0.8537, 0.9742], ["O", 0.629, 0.7083, 0.8713], ["O", 0.326, 0.7672, 0.9476], ["O", 0.5896, 0.021, 0.6863], ["O", 0.3921, 0.9528, 0.7323], ["Al", 0.9696, 0.7052, 0.5211], ["O", 0.8613, 0.4127, 0.9758], ["Al", 0.5362, 0.851, 0.7071], ["Al", 0.0554, 0.8719, 0.6633], ["Y", 0.8979, 0.1183, 0.8469], ["O", 0.8821, 0.191, 0.5325], ["O", 0.4841, 0.1524, 0.4512], ["O", 0.6547, 0.5361, 0.448], ["Al", 0.295, 0.0318, 0.6178], ["O", 0.8159, 0.952, 0.4505], ["O", 0.954, 0.9214, 0.6179], ["O", 0.457, 0.9725, 0.6008], ["Al", 0.216, 0.9051, 0.9275], ["Al", 0.6528, 0.6715, 0.9264], ["O", 0.6322, 0.8162, 0.7552], ["O", 0.4248, 0.556, 0.4687], ["O", 0.8964, 0.5812, 0.7351], ["Y", 0.1128, 0.2235, 0.5208], ["O", 0.5214, 0.3861, 0.6395], ["Al", 0.8418, 0.6687, 0.6883], ["Al", 0.8012, 0.3133, 0.7681], ["O", 0.6829, 0.0975, 0.8716], ["O", 0.0813, 0.9604, 0.8925], ["Al", 0.2822, 0.6058, 0.7858], ["Y", 0.3863, 0.4985, 0.6843], ["Al", 0.5834, 0.1464, 0.8247], ["Y", 0.5463, 0.9244, 0.8856], ["Y", 0.7902, 0.9997, 0.7358], ["O", 0.4229, 0.7983, 0.5299], ["Y", 0.7114, 0.9352, 0.6176], ["Al", 0.5216, 0.3874, 0.5825], ["Al", 0.8568, 0.0231, 0.5096], ["O", 0.6499, 0.8444, 0.9478], ["Y", 0.4027, 0.735, 0.6039], ["O", 0.3265, 0.9872, 0.9763], ["Al", 0.1086, 0.3156, 0.8054], ["O", 0.271, 0.7692, 0.4488], ["O", 0.4727, 0.2816, 0.82], ["O", 0.7352, 0.1513, 0.6129], ["O", 0.7151, 0.1573, 0.786], ["O", 0.0227, 0.6951, 0.6723], ["O", 0.2515, 0.3719, 0.4757], ["O", 0.4831, 0.7187, 0.6733], ["O", 0.9386, 0.9924, 0.791], ["O", 0.2458, 0.2608, 0.9767], ["O", 0.1331, 0.2004, 0.7596], ["Al", 0.4323, 0.1107, 0.7015], ["O", 0.5514, 0.8473, 0.4495], ["O", 0.6408, 0.0736, 0.9755], ["O", 0.7487, 0.2485, 0.4485], ["O", 0.7745, 0.8339, 0.6823], ["O", 0.9532, 0.1399, 0.9759], ["O", 0.193, 0.0541, 0.5689], ["O", 0.5215, 0.5852, 0.9549], ["O", 0.2181, 0.9674, 0.8035], ["O", 0.3916, 0.7339, 0.8097], ["O", 0.1592, 0.449, 0.7002], ["O", 0.1904, 0.6987, 0.7475], ["O", 0.8488, 0.2373, 0.7168], ["Al", 0.7557, 0.577, 0.5928], ["Y", 0.0849, 0.2403, 0.6895], ["O", 0.6692, 0.4346, 0.772], ["O", 0.7851, 0.5556, 0.6483], ["O", 0.0736, 0.6411, 0.4759], ["O", 0.0409, 0.9857, 0.7089], ["O", 0.5295, 0.2343, 0.5515], ["Y", 0.6048, 0.6466, 0.7986], ["Al", 0.3792, 0.9015, 0.7878], ["Al", 0.2017, 0.0414, 0.8566], ["O", 0.0208, 0.3415, 0.4507], ["O", 0.9241, 0.3171, 0.8094], ["O", 0.554, 0.3348, 0.9759], ["O", 0.827, 0.682, 0.4771], ["O", 0.0135, 0.0649, 0.4729], ["Al", 0.0821, 0.8957, 0.576], ["O", 0.9506, 0.8847, 0.5321], ["O", 0.461, 0.2729, 0.7232], ["O", 0.6509, 0.722, 0.5836], ["Y", 0.4543, 0.0242, 0.5284], ["Y", 0.263, 0.5626, 0.5201], ["Y", 0.5885, 0.672, 0.5135], ["O", 0.209, 0.8769, 0.6312], ["O", 0.5021, 0.9877, 0.8187], ["O", 0.4586, 0.5352, 0.557], ["O", 0.8087, 0.6449, 0.9519]]}, "structure_after_r2scan": {"lattice_angstrom": [[8.708, 4.354, 0.0], [-4.354, 8.708, 0.0], [0.0, 0.0, 30.669]], "sites_fractional": [["Si", 0.9751, 0.0001, 0.4267], ["Si", 0.3282, 0.1064, 0.432], ["Si", 0.1781, 0.3831, 0.4301], ["Si", 0.5054, 0.5125, 0.4249], ["Si", 0.4091, 0.8034, 0.4212], ["Si", 0.6894, 0.8994, 0.4204], ["Si", 0.6103, 0.2052, 0.4212], ["Si", 0.8896, 0.298, 0.4221], ["Si", 0.795, 0.6094, 0.4296], ["Si", 0.1289, 0.7006, 0.4301], ["C", 0.2486, 0.2439, 0.3936], ["C", 0.3553, 0.9577, 0.391], ["C", 0.4544, 0.653, 0.3872], ["C", 0.5455, 0.355, 0.3903], ["C", 0.6497, 0.0517, 0.3871], ["C", 0.75, 0.7499, 0.3894], ["C", 0.8521, 0.4583, 0.3914], ["C", 0.945, 0.1473, 0.3886], ["C", 0.0491, 0.8486, 0.3953], ["C", 0.1559, 0.5462, 0.3936], ["Si", 0.1008, 0.1969, 0.3557], ["Si", 0.2009, 0.903, 0.3569], ["Si", 0.301, 0.5981, 0.3551], ["Si", 0.396, 0.2997, 0.3558], ["Si", 0.499, 0.0023, 0.3535], ["Si", 0.6023, 0.6998, 0.3531], ["Si", 0.6999, 0.4051, 0.3552], ["Si", 0.7998, 0.099, 0.3529], ["Si", 0.9024, 0.7993, 0.3557], ["Si", 0.0034, 0.5019, 0.3561], ["C", 0.15, 0.05, 0.3194], ["C", 0.45, 0.15, 0.3194], ["C", 0.35, 0.45, 0.3194], ["C", 0.65, 0.55, 0.3194], ["C", 0.55, 0.85, 0.3194], ["C", 0.85, 0.95, 0.3194], ["C", 0.75, 0.25, 0.3194], ["C", 0.05, 0.35, 0.3194], ["C", 0.95, 0.65, 0.3194], ["C", 0.25, 0.75, 0.3194], ["Si", 0.0, 0.0, 0.2839], ["Si", 0.3, 0.1, 0.2839], ["Si", 0.2, 0.4, 0.2839], ["Si", 0.5, 0.5, 0.2839], ["Si", 0.4, 0.8, 0.2839], ["Si", 0.7, 0.9, 0.2839], ["Si", 0.6, 0.2, 0.2839], ["Si", 0.9, 0.3, 0.2839], ["Si", 0.8, 0.6, 0.2839], ["Si", 0.1, 0.7, 0.2839], ["C", 0.25, 0.25, 0.2484], ["C", 0.35, 0.95, 0.2484], ["C", 0.45, 0.65, 0.2484], ["C", 0.55, 0.35, 0.2484], ["C", 0.65, 0.05, 0.2484], ["C", 0.75, 0.75, 0.2484], ["C", 0.85, 0.45, 0.2484], ["C", 0.95, 0.15, 0.2484], ["C", 0.05, 0.85, 0.2484], ["C", 0.15, 0.55, 0.2484], ["Si", 0.1, 0.2, 0.213], ["Si", 0.2, 0.9, 0.213], ["Si", 0.3, 0.6, 0.213], ["Si", 0.4, 0.3, 0.213], ["Si", 0.5, 1.0, 0.213], ["Si", 0.6, 0.7, 0.213], ["Si", 0.7, 0.4, 0.213], ["Si", 0.8, 0.1, 0.213], ["Si", 0.9, 0.8, 0.213], ["Si", 1.0, 0.5, 0.213], ["C", 0.15, 0.05, 0.1775], ["C", 0.45, 0.15, 0.1775], ["C", 0.35, 0.45, 0.1775], ["C", 0.65, 0.55, 0.1775], ["C", 0.55, 0.85, 0.1775], ["C", 0.85, 0.95, 0.1775], ["C", 0.75, 0.25, 0.1775], ["C", 0.05, 0.35, 0.1775], ["C", 0.95, 0.65, 0.1775], ["C", 0.25, 0.75, 0.1775], ["Si", 0.0, 0.0, 0.142], ["Si", 0.3, 0.1, 0.142], ["Si", 0.2, 0.4, 0.142], ["Si", 0.5, 0.5, 0.142], ["Si", 0.4, 0.8, 0.142], ["Si", 0.7, 0.9, 0.142], ["Si", 0.6, 0.2, 0.142], ["Si", 0.9, 0.3, 0.142], ["Si", 0.8, 0.6, 0.142], ["Si", 0.1, 0.7, 0.142], ["C", 0.25, 0.25, 0.1065], ["C", 0.35, 0.95, 0.1065], ["C", 0.45, 0.65, 0.1065], ["C", 0.55, 0.35, 0.1065], ["C", 0.65, 0.05, 0.1065], ["C", 0.75, 0.75, 0.1065], ["C", 0.85, 0.45, 0.1065], ["C", 0.95, 0.15, 0.1065], ["C", 0.05, 0.85, 0.1065], ["C", 0.15, 0.55, 0.1065], ["Si", 0.0994, 0.2004, 0.0727], ["Si", 0.199, 0.9012, 0.0719], ["Si", 0.3027, 0.6027, 0.0703], ["Si", 0.4, 0.3057, 0.0716], ["Si", 0.4969, 0.9996, 0.0709], ["Si", 0.6003, 0.6981, 0.0681], ["Si", 0.7025, 0.3988, 0.0716], ["Si", 0.7995, 0.094, 0.0712], ["Si", 0.8968, 0.7948, 0.0693], ["Si", 0.0011, 0.4981, 0.0714], ["C", 0.1453, 0.0521, 0.0375], ["C", 0.4469, 0.1543, 0.0379], ["C", 0.3563, 0.4564, 0.0335], ["C", 0.6593, 0.5446, 0.0337], ["C", 0.539, 0.8509, 0.0312], ["C", 0.8419, 0.941, 0.0318], ["C", 0.7523, 0.2445, 0.0382], ["C", 0.0533, 0.347, 0.0372], ["C", 0.9518, 0.6443, 0.0343], ["C", 0.2481, 0.7534, 0.036], ["Si", 0.9995, 0.995, 0.0018], ["Si", 0.2912, 0.1224, 0.0051], ["Si", 0.1997, 0.4059, 0.002], ["Si", 0.5168, 0.4861, 0.9968], ["Si", 0.3749, 0.8218, 0.9961], ["Si", 0.6779, 0.9182, 0.9947], ["Si", 0.5992, 0.2035, 0.0048], ["Si", 0.9066, 0.2804, 0.0041], ["Si", 0.8196, 0.5646, 0.9971], ["Si", 0.1031, 0.6961, 0.0011], ["O", 0.4435, 0.5166, 0.7585], ["O", 0.7152, 0.3954, 0.5734], ["Al", 0.0852, 0.579, 0.7206], ["Al", 0.7224, 0.1996, 0.5567], ["O", 0.3096, 0.126, 0.6634], ["Al", 0.5147, 0.3524, 0.7692], ["O", 0.1475, 0.5485, 0.9769], ["Y", 0.766, 0.3092, 0.6536], ["O", 0.142, 0.7201, 0.5569], ["O", 0.2031, 0.4609, 0.8044], ["O", 0.2899, 0.5614, 0.6266], ["Y", 0.0792, 0.5065, 0.6132], ["O", 0.9858, 0.3149, 0.6359], ["O", 0.1636, 0.3984, 0.5572], ["O", 0.6926, 0.0127, 0.5304], ["O", 0.1384, 0.1862, 0.8478], ["O", 0.2747, 0.0698, 0.4798], ["O", 0.9158, 0.5872, 0.5613], ["O", 0.3493, 0.9802, 0.8903], ["Al", 0.1128, 0.0094, 0.7634], ["O", 0.0645, 0.8524, 0.9752], ["O", 0.6369, 0.7041, 0.8716], ["O", 0.3254, 0.7619, 0.949], ["O", 0.6117, 0.0118, 0.685], ["O", 0.4153, 0.9381, 0.7301], ["Al", 0.9762, 0.6991, 0.5212], ["O", 0.8616, 0.4126, 0.9762], ["Al", 0.5696, 0.8353, 0.7051], ["Al", 0.0718, 0.8586, 0.6636], ["Y", 0.9124, 0.1139, 0.8449], ["O", 0.8901, 0.1839, 0.5318], ["O", 0.4849, 0.1526, 0.4509], ["O", 0.656, 0.5366, 0.447], ["Al", 0.3085, 0.0201, 0.6177], ["O", 0.8197, 0.9495, 0.45], ["O", 0.9651, 0.9094, 0.6195], ["O", 0.4699, 0.9612, 0.6004], ["Al", 0.2278, 0.901, 0.9262], ["Al", 0.6549, 0.6693, 0.9268], ["O", 0.65, 0.8076, 0.757], ["O", 0.4262, 0.5522, 0.4684], ["O", 0.9085, 0.5567, 0.7324], ["Y", 0.1197, 0.2163, 0.5215], ["O", 0.5357, 0.3789, 0.6384], ["Al", 0.8524, 0.6513, 0.687], ["Al", 0.8191, 0.309, 0.766], ["O", 0.6985, 0.0927, 0.8702], ["O", 0.0946, 0.9518, 0.8913], ["Al", 0.2968, 0.5953, 0.7841], ["Y", 0.3992, 0.4887, 0.6829], ["Al", 0.6001, 0.1404, 0.823], ["Y", 0.562, 0.9216, 0.8838], ["Y", 0.8076, 0.9922, 0.7359], ["O", 0.4304, 0.7898, 0.5299], ["Y", 0.7235, 0.924, 0.6167], ["Al", 0.5302, 0.3784, 0.5816], ["Al", 0.8651, 0.0165, 0.5091], ["O", 0.6517, 0.8421, 0.9483], ["Y", 0.4174, 0.7247, 0.6042], ["O", 0.3269, 0.9854, 0.976], ["Al", 0.1281, 0.3034, 0.8036], ["O", 0.2726, 0.7678, 0.4483], ["O", 0.489, 0.2745, 0.8186], ["O", 0.7431, 0.139, 0.6105], ["O", 0.7345, 0.1506, 0.7851], ["O", 0.0321, 0.6843, 0.6724], ["O", 0.2537, 0.3689, 0.4757], ["O", 0.4994, 0.7055, 0.6727], ["O", 0.9561, 0.9819, 0.7906], ["O", 0.2454, 0.26, 0.9771], ["O", 0.1507, 0.187, 0.7582], ["Al", 0.4517, 0.0966, 0.7004], ["O", 0.553, 0.847, 0.4494], ["O", 0.6416, 0.0724, 0.9758], ["O", 0.7497, 0.249, 0.4481], ["O", 0.7719, 0.8122, 0.683], ["O", 0.9536, 0.1396, 0.9765], ["O", 0.2037, 0.0437, 0.5692], ["O", 0.5225, 0.586, 0.9556], ["O", 0.2368, 0.9548, 0.8019], ["O", 0.4061, 0.7238, 0.8079], ["O", 0.1712, 0.4358, 0.6979], ["O", 0.2, 0.6848, 0.7463], ["O", 0.8643, 0.2263, 0.7154], ["Al", 0.7677, 0.5633, 0.5905], ["Y", 0.0992, 0.2261, 0.6882], ["O", 0.6843, 0.4264, 0.7717], ["O", 0.8042, 0.5398, 0.6455], ["O", 0.0777, 0.6378, 0.4758], ["O", 0.0535, 0.9724, 0.7086], ["O", 0.5322, 0.2249, 0.5512], ["Y", 0.6175, 0.6364, 0.7989], ["Al", 0.3995, 0.8911, 0.7855], ["Al", 0.2162, 0.029, 0.8545], ["O", 0.0226, 0.3396, 0.4507], ["O", 0.944, 0.309, 0.8067], ["O", 0.5544, 0.3346, 0.9763], ["O", 0.8314, 0.6777, 0.477], ["O", 0.0207, 0.0565, 0.4728], ["Al", 0.0908, 0.8874, 0.5763], ["O", 0.9532, 0.878, 0.5335], ["O", 0.4815, 0.2589, 0.7222], ["O", 0.6651, 0.711, 0.5821], ["Y", 0.4585, 0.0156, 0.5282], ["Y", 0.2691, 0.5566, 0.521], ["Y", 0.5939, 0.6633, 0.513], ["O", 0.222, 0.8655, 0.6308], ["O", 0.5171, 0.9822, 0.8172], ["O", 0.4674, 0.527, 0.5565], ["O", 0.8112, 0.6447, 0.9522]]}, "definitions": "The barrier for holes is the channel's valence edge less the insulator's, and that for electrons is the insulator's conduction edge less the channel's. By our own rule, the glass's valence edge passes over one filled level for every 20 anions, which in oxides usually puts it 0.2 to 0.7 eV under the highest, and with nitrogen can put it further. Its conduction edge passes over up to as many empty levels that are spread over fewer than ten atoms.", "run_times": ["r²SCAN and HSE06 on the channel's crystal in our DFT code (8 atoms): 9 s on 16 vCPUs (AMD EPYC).", "melt, quench and vibrations of the glass with PET-MAD, 6 runs (110 atoms): 780 to 2,327 s each on 4 vCPUs (AMD EPYC, Intel Xeon).", "r²SCAN relaxation of the glass in our DFT code, 6 runs (110 atoms): 88 to 298 s each on 16 vCPUs (AMD EPYC, Intel Xeon).", "levels of the glass in our DFT code, once with HSE06 and twice with dielectric-dependent PBE0, 6 runs (110 atoms): 151 to 569 s each on 16 vCPUs (AMD EPYC).", "melt and quench of the insulator on the channel with PET-MAD, 10 runs (240 atoms): 718 to 1,574 s each on 16 vCPUs (AMD EPYC, Intel Xeon).", "r²SCAN relaxation of the stack in our DFT code, 10 runs (240 atoms): 72 to 208 s each on 16 vCPUs (AMD EPYC, Intel Xeon)."]}